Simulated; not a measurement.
{"series": "Core levels of the products of the adsorption of Si(OEt)4 on the metals, nitrides and oxides that meet in selective deposition", "what_changes": "the surface", "about": "These values are gathered from the members' own records, and the series may have further members that aren't given here. A pair of members is compared in the methods that have both. The methods disagree on it if two put it in opposite orders, each by more than any stated margin, and it's otherwise too close to tell if one is within that margin. Signs are counted likewise. A percentage is null where the mean size is within the margin. Agreement between methods doesn't show that they're right.", "quantities": [{"quantity": "Si 2p3/2 binding energy from the Fermi level, in eV", "methods_and_checks": ["Plane-wave PAW DFT in VASP 6.6.1, as the difference of total energies with and without a core hole, corrected on a surface for the hole's periodic images. Each functional takes the same structure, which r²SCAN+rVV10 in our DFT code relaxed, mostly from a learned potential's proposal. Each element's binding energies are tied to one measured line, so the functionals' agreement on their size shows little, and it's their changes between members that test them. The runs have a frozen core, and on our test molecules r²SCAN's 2p shifts of Al, Si, P and S were on average 6 to 7% larger than all-electron PySCF's, by up to 0.6 eV, and some metals' were off by as large a share or more. A small shift whose initial- and final-state parts nearly cancel can be off by a larger one. A member with unlike atoms of an element gives the sort that its note names. Unless the quantity names an element, that atom can be of another element from one member to the next, as the one that binds comes first. Outside metals each face has its own zero, its vacuum level, so a change of binding energy between faces includes that of their potentials, and spectra wouldn't show it as it stands. Members can differ in their site and coverage, and their own records have the known errors."], "members": [{"member": "Mo(110), with half a layer of O in threefold hollows (2×1)", "note": "2p3/2 of Si in C6H15O3Si, bonded to 3 O, and to O of the surface; its sort is unchecked against measurements", "r²SCAN": 102.55, "RPBE": 102.46, "PBEsol": 102.37}, {"member": "bare W(110)", "note": "2p3/2 of Si in C6H15O3Si, bonded to 3 O, and to W of the surface; its sort is unchecked against measurements", "r²SCAN": 101.07, "RPBE": 101.06, "PBEsol": 101.06}], "agreement": {"margin": 0.1, "all methods": {"on_each_member's_sign": {"agree": 2, "disagree": 0}, "on_each_pair's_order": {"agree": 1, "disagree": 0}}, "RPBE against r²SCAN": {"on_each_member's_sign": {"agree": 2, "disagree": 0}, "on_each_pair's_order": {"agree": 1, "disagree": 0}, "mean_difference": -0.05, "mean_absolute_difference_as_percent_of_the_mean_size": 0.0, "mean_absolute_difference_in_changes_between_members_as_percent_of_their_mean_size": 5.4}, "PBEsol against r²SCAN": {"on_each_member's_sign": {"agree": 2, "disagree": 0}, "on_each_pair's_order": {"agree": 1, "disagree": 0}, "mean_difference": -0.095, "mean_absolute_difference_as_percent_of_the_mean_size": 0.1, "mean_absolute_difference_in_changes_between_members_as_percent_of_their_mean_size": 11.5}}}, {"quantity": "shift from free Si(OEt)4's Si bonded to 4 O, in eV", "methods_and_checks": ["Plane-wave PAW DFT in VASP 6.6.1, as the difference of total energies with and without a core hole, corrected on a surface for the hole's periodic images. Each functional takes the same structure, which r²SCAN+rVV10 in our DFT code relaxed, mostly from a learned potential's proposal. Each element's binding energies are tied to one measured line, so the functionals' agreement on their size shows little, and it's their changes between members that test them. The runs have a frozen core, and on our test molecules r²SCAN's 2p shifts of Al, Si, P and S were on average 6 to 7% larger than all-electron PySCF's, by up to 0.6 eV, and some metals' were off by as large a share or more. A small shift whose initial- and final-state parts nearly cancel can be off by a larger one. A member with unlike atoms of an element gives the sort that its note names. Unless the quantity names an element, that atom can be of another element from one member to the next, as the one that binds comes first. Outside metals each face has its own zero, its vacuum level, so a change of binding energy between faces includes that of their potentials, and spectra wouldn't show it as it stands. Members can differ in their site and coverage, and their own records have the known errors."], "members": [{"member": "Mo(110), with half a layer of O in threefold hollows (2×1)", "note": "2p3/2 of Si in C6H15O3Si, bonded to 3 O, and to O of the surface; counted from free Si(OEt)4's Si bonded to 4 O; its sort is unchecked against measurements", "r²SCAN": 0.14, "RPBE": 0.06, "PBEsol": 0.17}, {"member": "bare W(110)", "note": "2p3/2 of Si in C6H15O3Si, bonded to 3 O, and to W of the surface; counted from free Si(OEt)4's Si bonded to 4 O; its sort is unchecked against measurements", "r²SCAN": -1.52, "RPBE": -1.57, "PBEsol": -1.38}], "agreement": {"margin": 0.1, "all methods": {"on_each_member's_sign": {"agree": 1, "disagree": 0, "too_close_to_tell": 1}, "on_each_pair's_order": {"agree": 1, "disagree": 0}}, "RPBE against r²SCAN": {"on_each_member's_sign": {"agree": 1, "disagree": 0, "too_close_to_tell": 1}, "on_each_pair's_order": {"agree": 1, "disagree": 0}, "mean_difference": -0.065, "mean_absolute_difference_as_percent_of_the_mean_size": 7.8, "mean_absolute_difference_in_changes_between_members_as_percent_of_their_mean_size": 1.8}, "PBEsol against r²SCAN": {"on_each_member's_sign": {"agree": 2, "disagree": 0}, "on_each_pair's_order": {"agree": 1, "disagree": 0}, "mean_difference": 0.085, "mean_absolute_difference_as_percent_of_the_mean_size": 10.2, "mean_absolute_difference_in_changes_between_members_as_percent_of_their_mean_size": 6.6}}}, {"quantity": "O 1s binding energy from the Fermi level, in eV", "methods_and_checks": ["Plane-wave PAW DFT in VASP 6.6.1, as the difference of total energies with and without a core hole, corrected on a surface for the hole's periodic images. Each functional takes the same structure, which r²SCAN+rVV10 in our DFT code relaxed, mostly from a learned potential's proposal. Each element's binding energies are tied to one measured line, so the functionals' agreement on their size shows little, and it's their changes between members that test them. The runs have a frozen core, and on our test molecules r²SCAN's 2p shifts of Al, Si, P and S were on average 6 to 7% larger than all-electron PySCF's, by up to 0.6 eV, and some metals' were off by as large a share or more. A small shift whose initial- and final-state parts nearly cancel can be off by a larger one. A member with unlike atoms of an element gives the sort that its note names. Unless the quantity names an element, that atom can be of another element from one member to the next, as the one that binds comes first. Outside metals each face has its own zero, its vacuum level, so a change of binding energy between faces includes that of their potentials, and spectra wouldn't show it as it stands. Members can differ in their site and coverage, and their own records have the known errors."], "members": [{"member": "Mo(110), with half a layer of O in threefold hollows (2×1)", "note": "1s of O in C2H5O, bonded to C, and to 3 Mo of the surface; its sort is unchecked against measurements", "r²SCAN": 531.9, "RPBE": 531.93, "PBEsol": 532.13}, {"member": "bare W(110)", "note": "1s of O in C2H5O, bonded to C, and to W of the surface; its sort is unchecked against measurements", "r²SCAN": 531.04, "RPBE": 531.08, "PBEsol": 531.25}], "agreement": {"margin": 0.1, "all methods": {"on_each_member's_sign": {"agree": 2, "disagree": 0}, "on_each_pair's_order": {"agree": 1, "disagree": 0}}, "RPBE against r²SCAN": {"on_each_member's_sign": {"agree": 2, "disagree": 0}, "on_each_pair's_order": {"agree": 1, "disagree": 0}, "mean_difference": 0.035, "mean_absolute_difference_as_percent_of_the_mean_size": 0.0, "mean_absolute_difference_in_changes_between_members_as_percent_of_their_mean_size": 1.2}, "PBEsol against r²SCAN": {"on_each_member's_sign": {"agree": 2, "disagree": 0}, "on_each_pair's_order": {"agree": 1, "disagree": 0}, "mean_difference": 0.22, "mean_absolute_difference_as_percent_of_the_mean_size": 0.0, "mean_absolute_difference_in_changes_between_members_as_percent_of_their_mean_size": 2.3}}}, {"quantity": "shift from free Si(OEt)4's O bonded to C and Si, in eV", "methods_and_checks": ["Plane-wave PAW DFT in VASP 6.6.1, as the difference of total energies with and without a core hole, corrected on a surface for the hole's periodic images. Each functional takes the same structure, which r²SCAN+rVV10 in our DFT code relaxed, mostly from a learned potential's proposal. Each element's binding energies are tied to one measured line, so the functionals' agreement on their size shows little, and it's their changes between members that test them. The runs have a frozen core, and on our test molecules r²SCAN's 2p shifts of Al, Si, P and S were on average 6 to 7% larger than all-electron PySCF's, by up to 0.6 eV, and some metals' were off by as large a share or more. A small shift whose initial- and final-state parts nearly cancel can be off by a larger one. A member with unlike atoms of an element gives the sort that its note names. Unless the quantity names an element, that atom can be of another element from one member to the next, as the one that binds comes first. Outside metals each face has its own zero, its vacuum level, so a change of binding energy between faces includes that of their potentials, and spectra wouldn't show it as it stands. Members can differ in their site and coverage, and their own records have the known errors."], "members": [{"member": "Mo(110), with half a layer of O in threefold hollows (2×1)", "note": "1s of O in C2H5O, bonded to C, and to 3 Mo of the surface; counted from free Si(OEt)4's O bonded to C and Si; its sort is unchecked against measurements", "r²SCAN": -0.57, "RPBE": -0.6, "PBEsol": -0.37}, {"member": "bare W(110)", "note": "1s of O in C2H5O, bonded to C, and to W of the surface; counted from free Si(OEt)4's O bonded to C and Si; its sort is unchecked against measurements", "r²SCAN": -1.6, "RPBE": -1.67, "PBEsol": -1.5}], "agreement": {"margin": 0.1, "all methods": {"on_each_member's_sign": {"agree": 2, "disagree": 0}, "on_each_pair's_order": {"agree": 1, "disagree": 0}}, "RPBE against r²SCAN": {"on_each_member's_sign": {"agree": 2, "disagree": 0}, "on_each_pair's_order": {"agree": 1, "disagree": 0}, "mean_difference": -0.05, "mean_absolute_difference_as_percent_of_the_mean_size": 4.6, "mean_absolute_difference_in_changes_between_members_as_percent_of_their_mean_size": 3.9}, "PBEsol against r²SCAN": {"on_each_member's_sign": {"agree": 2, "disagree": 0}, "on_each_pair's_order": {"agree": 1, "disagree": 0}, "mean_difference": 0.15, "mean_absolute_difference_as_percent_of_the_mean_size": 13.8, "mean_absolute_difference_in_changes_between_members_as_percent_of_their_mean_size": 9.7}}}, {"quantity": "C 1s binding energy from the Fermi level, in eV", "methods_and_checks": ["Plane-wave PAW DFT in VASP 6.6.1, as the difference of total energies with and without a core hole, corrected on a surface for the hole's periodic images. Each functional takes the same structure, which r²SCAN+rVV10 in our DFT code relaxed, mostly from a learned potential's proposal. Each element's binding energies are tied to one measured line, so the functionals' agreement on their size shows little, and it's their changes between members that test them. The runs have a frozen core, and on our test molecules r²SCAN's 2p shifts of Al, Si, P and S were on average 6 to 7% larger than all-electron PySCF's, by up to 0.6 eV, and some metals' were off by as large a share or more. A small shift whose initial- and final-state parts nearly cancel can be off by a larger one. A member with unlike atoms of an element gives the sort that its note names. Unless the quantity names an element, that atom can be of another element from one member to the next, as the one that binds comes first. Outside metals each face has its own zero, its vacuum level, so a change of binding energy between faces includes that of their potentials, and spectra wouldn't show it as it stands. Members can differ in their site and coverage, and their own records have the known errors."], "members": [{"member": "Mo(110), with half a layer of O in threefold hollows (2×1)", "note": "1s of C in C2H5O, bonded to 2 H, O and C; its sort is unchecked against measurements", "r²SCAN": 286.15, "RPBE": 286.11, "PBEsol": 286.1}, {"member": "bare W(110)", "note": "1s of C in C6H15O3Si, bonded to 2 H, O and C; the mean of 1 at 286.49 and 2 at 286.29 in r²SCAN; its own record has a doubt; its sort is unchecked against measurements. With a hole in every cell the work function is under 2 eV, so the species probably draws too many electrons.", "r²SCAN": 286.36, "RPBE": 286.33, "PBEsol": 286.31}], "agreement": {"margin": 0.1, "all methods": {"on_each_member's_sign": {"agree": 2, "disagree": 0}, "on_each_pair's_order": {"agree": 1, "disagree": 0}}, "RPBE against r²SCAN": {"on_each_member's_sign": {"agree": 2, "disagree": 0}, "on_each_pair's_order": {"agree": 1, "disagree": 0}, "mean_difference": -0.035, "mean_absolute_difference_as_percent_of_the_mean_size": 0.0, "mean_absolute_difference_in_changes_between_members_as_percent_of_their_mean_size": 4.8}, "PBEsol against r²SCAN": {"on_each_member's_sign": {"agree": 2, "disagree": 0}, "on_each_pair's_order": {"agree": 1, "disagree": 0}, "mean_difference": -0.05, "mean_absolute_difference_as_percent_of_the_mean_size": 0.0, "mean_absolute_difference_in_changes_between_members_as_percent_of_their_mean_size": 0.0}}}, {"quantity": "shift from free Si(OEt)4's C bonded to 2 H, O and C, in eV", "methods_and_checks": ["Plane-wave PAW DFT in VASP 6.6.1, as the difference of total energies with and without a core hole, corrected on a surface for the hole's periodic images. Each functional takes the same structure, which r²SCAN+rVV10 in our DFT code relaxed, mostly from a learned potential's proposal. Each element's binding energies are tied to one measured line, so the functionals' agreement on their size shows little, and it's their changes between members that test them. The runs have a frozen core, and on our test molecules r²SCAN's 2p shifts of Al, Si, P and S were on average 6 to 7% larger than all-electron PySCF's, by up to 0.6 eV, and some metals' were off by as large a share or more. A small shift whose initial- and final-state parts nearly cancel can be off by a larger one. A member with unlike atoms of an element gives the sort that its note names. Unless the quantity names an element, that atom can be of another element from one member to the next, as the one that binds comes first. Outside metals each face has its own zero, its vacuum level, so a change of binding energy between faces includes that of their potentials, and spectra wouldn't show it as it stands. Members can differ in their site and coverage, and their own records have the known errors."], "members": [{"member": "Mo(110), with half a layer of O in threefold hollows (2×1)", "note": "1s of C in C2H5O, bonded to 2 H, O and C; counted from free Si(OEt)4's C bonded to 2 H, O and C; its sort is unchecked against measurements", "r²SCAN": -0.76, "RPBE": -0.86, "PBEsol": -0.73}, {"member": "bare W(110)", "note": "1s of C in C6H15O3Si, bonded to 2 H, O and C; the mean of 1 at -0.59 and 2 at -0.79 in r²SCAN; counted from free Si(OEt)4's C bonded to 2 H, O and C; its own record has a doubt; its sort is unchecked against measurements. With a hole in every cell the work function is under 2 eV, so the species probably draws too many electrons.", "r²SCAN": -0.72, "RPBE": -0.86, "PBEsol": -0.76}], "agreement": {"margin": 0.1, "all methods": {"on_each_member's_sign": {"agree": 2, "disagree": 0}, "on_each_pair's_order": {"agree": 0, "disagree": 0, "too_close_to_tell": 1}}, "RPBE against r²SCAN": {"on_each_member's_sign": {"agree": 2, "disagree": 0}, "on_each_pair's_order": {"agree": 0, "disagree": 0, "too_close_to_tell": 1}, "mean_difference": -0.12, "mean_absolute_difference_as_percent_of_the_mean_size": 16.2, "mean_absolute_difference_in_changes_between_members_as_percent_of_their_mean_size": null}, "PBEsol against r²SCAN": {"on_each_member's_sign": {"agree": 2, "disagree": 0}, "on_each_pair's_order": {"agree": 0, "disagree": 0, "too_close_to_tell": 1}, "mean_difference": -0.005, "mean_absolute_difference_as_percent_of_the_mean_size": 4.7, "mean_absolute_difference_in_changes_between_members_as_percent_of_their_mean_size": null}}}, {"quantity": "shift from free Si(OEt)4's C bonded to 3 H and C, in eV", "methods_and_checks": ["Plane-wave PAW DFT in VASP 6.6.1, as the difference of total energies with and without a core hole, corrected on a surface for the hole's periodic images. Each functional takes the same structure, which r²SCAN+rVV10 in our DFT code relaxed, mostly from a learned potential's proposal. Each element's binding energies are tied to one measured line, so the functionals' agreement on their size shows little, and it's their changes between members that test them. The runs have a frozen core, and on our test molecules r²SCAN's 2p shifts of Al, Si, P and S were on average 6 to 7% larger than all-electron PySCF's, by up to 0.6 eV, and some metals' were off by as large a share or more. A small shift whose initial- and final-state parts nearly cancel can be off by a larger one. A member with unlike atoms of an element gives the sort that its note names. Unless the quantity names an element, that atom can be of another element from one member to the next, as the one that binds comes first. Outside metals each face has its own zero, its vacuum level, so a change of binding energy between faces includes that of their potentials, and spectra wouldn't show it as it stands. Members can differ in their site and coverage, and their own records have the known errors."], "members": [{"member": "Mo(110), with half a layer of O in threefold hollows (2×1)", "note": "1s of C in C2H5O, bonded to 3 H and C; counted from free Si(OEt)4's C bonded to 3 H and C; its sort is unchecked against measurements", "r²SCAN": -0.41, "RPBE": -0.48, "PBEsol": -0.39}, {"member": "bare W(110)", "note": "1s of C in C6H15O3Si, bonded to 3 H and C; counted from free Si(OEt)4's C bonded to 3 H and C; its sort is unchecked against measurements", "r²SCAN": -0.6, "RPBE": -0.75, "PBEsol": -0.65}], "agreement": {"margin": 0.1, "all methods": {"on_each_member's_sign": {"agree": 2, "disagree": 0}, "on_each_pair's_order": {"agree": 1, "disagree": 0}}, "RPBE against r²SCAN": {"on_each_member's_sign": {"agree": 2, "disagree": 0}, "on_each_pair's_order": {"agree": 1, "disagree": 0}, "mean_difference": -0.11, "mean_absolute_difference_as_percent_of_the_mean_size": 21.8, "mean_absolute_difference_in_changes_between_members_as_percent_of_their_mean_size": 42.1}, "PBEsol against r²SCAN": {"on_each_member's_sign": {"agree": 2, "disagree": 0}, "on_each_pair's_order": {"agree": 1, "disagree": 0}, "mean_difference": -0.015, "mean_absolute_difference_as_percent_of_the_mean_size": 6.9, "mean_absolute_difference_in_changes_between_members_as_percent_of_their_mean_size": 36.8}}}, {"quantity": "shift from the substrate's own line, of a surface atom that the species has changed, in eV", "methods_and_checks": ["Plane-wave PAW DFT in VASP 6.6.1, as the difference of total energies with and without a core hole, corrected on a surface for the hole's periodic images. Each functional takes the same structure, which r²SCAN+rVV10 in our DFT code relaxed, mostly from a learned potential's proposal. Each element's binding energies are tied to one measured line, so the functionals' agreement on their size shows little, and it's their changes between members that test them. The runs have a frozen core, and on our test molecules r²SCAN's 2p shifts of Al, Si, P and S were on average 6 to 7% larger than all-electron PySCF's, by up to 0.6 eV, and some metals' were off by as large a share or more. A small shift whose initial- and final-state parts nearly cancel can be off by a larger one. A member with unlike atoms of an element gives the sort that its note names. Unless the quantity names an element, that atom can be of another element from one member to the next, as the one that binds comes first. Outside metals each face has its own zero, its vacuum level, so a change of binding energy between faces includes that of their potentials, and spectra wouldn't show it as it stands. Members can differ in their site and coverage, and their own records have the known errors."], "members": [{"member": "Mo(110), with half a layer of O in threefold hollows (2×1)", "note": "3d5/2 of surface Mo bonded to O and 10 Mo, and to O of the species; its sort is unchecked against measurements", "r²SCAN": 0.27, "RPBE": 0.23, "PBEsol": 0.23}, {"member": "bare W(110)", "note": "4f7/2 of surface W bonded to 10 W, and to O of the species; the mean of 2 at -0.06 and 1 at 0.47 in r²SCAN; its sort is unchecked against measurements", "r²SCAN": 0.12, "RPBE": 0.11, "PBEsol": 0.12}], "agreement": {"margin": 0.1, "all methods": {"on_each_member's_sign": {"agree": 2, "disagree": 0}, "on_each_pair's_order": {"agree": 1, "disagree": 0}}, "RPBE against r²SCAN": {"on_each_member's_sign": {"agree": 2, "disagree": 0}, "on_each_pair's_order": {"agree": 1, "disagree": 0}, "mean_difference": -0.025, "mean_absolute_difference_as_percent_of_the_mean_size": 12.8, "mean_absolute_difference_in_changes_between_members_as_percent_of_their_mean_size": 20.0}, "PBEsol against r²SCAN": {"on_each_member's_sign": {"agree": 2, "disagree": 0}, "on_each_pair's_order": {"agree": 1, "disagree": 0}, "mean_difference": -0.02, "mean_absolute_difference_as_percent_of_the_mean_size": 10.3, "mean_absolute_difference_in_changes_between_members_as_percent_of_their_mean_size": 26.7}}}]}